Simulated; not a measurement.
{"formula": "As4S3", "space_group": "Pnma", "property": "the elastic constants, and the bulk, shear and Young's moduli", "method": {"name": "small strains, starting from the crystal as relaxed in LDA", "program": "our DFT code", "run_in": "LDA", "as_run": ["Our DFT code strained the relaxed crystal, in LDA."], "in_general": "The cell is strained slightly along each independent direction, its atoms are relaxed, and the elastic constants are read from the stresses, in the ground state's own method and magnetic order. The moduli are Hill's means for a dense polycrystal at 0 K. They say how a perfect crystal gives at first, and nothing of when it yields or breaks. Our DFT code, VASP or ABINIT gives the forces and stresses, and our own scripts fit the constants to them. Outside our DFT code they also relax the atoms, and they correct VASP's stress for its cutoff.", "caveats": ["The moduli of chains, molecules or separate atoms can depend strongly on how dispersion forces are treated. In our tests on seven such crystals, rVV10 multiplied r²SCAN's bulk modulus by 1.0 to 2.1, most in a noble gas and least in those with hydrogen bonds.", "Another known form has the same space group, so a measurement may be of that."]}, "notes": ["Our DFT code strained the relaxed crystal, in LDA.", "The moduli of chains, molecules or separate atoms can depend strongly on how dispersion forces are treated. In our tests on seven such crystals, rVV10 multiplied r²SCAN's bulk modulus by 1.0 to 2.1, most in a noble gas and least in those with hydrogen bonds."], "structure": {"cell": {"a": 8.682, "b": 7.683, "c": 9.8}, "sites": [["As", "4c", 0.0376, 0.25, 0.0757], ["As", "4c", 0.155, 0.25, 0.5646], ["As", "8d", 0.1393, 0.5867, 0.7717], ["S", "4c", 0.408, 0.25, 0.6189], ["S", "8d", 0.1637, 0.0318, 0.4107]], "relaxed_in": "LDA", "starting_structure": "a measured one from the Crystallography Open Database"}, "values": {"bulk_modulus_in_GPa": 15, "shear_modulus_in_GPa": 9, "Young's_modulus_in_GPa": 21}, "notes_on_the_results": {"notes": ["Elastic constants in GPa (atoms relaxed under strains of about 1%, x along a and y in the plane of a and b): C₁₁ = 25.9, C₁₂ = 10.0, C₁₃ = 11.3, C₂₂ = 20.1, C₂₃ = 12.1, C₃₃ = 22.3, C₄₄ = 10.7, C₅₅ = 13.8, C₆₆ = 9.7.", "A polycrystal, by Hill's mean: bulk modulus 15.0 GPa, shear modulus 8.5 GPa, Young's modulus 21.5 GPa, Poisson's ratio 0.26."]}, "run_times": {"this_calculation": ["Our DFT code, LDA relaxation in a fixed cell for the elastic constants, 7 runs (28 atoms, 36 k-points): from 9 s (1 step) to 36 s (7 steps) on 16 vCPUs (AMD EPYC), summing to 2.8 min."]}}